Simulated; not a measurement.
{"formula": "CrB2O6", "space_group": "Ibam", "property": "electric field gradients and quadrupole couplings", "method": {"name": "r²SCAN", "program": "dft", "known_error": "In our tests on 74 crystals, 83 quadrupole couplings of various elements lay typically 10% from the measured ones, and within 25% four times in five, though small ones can be far off."}, "notes": ["The gradients are for atoms at rest. Vzz is the tensor's principal value of largest size. A coupling is the size of eQVzz/h, for the isotope's tabulated quadrupole moment Q (Stone, IAEA, INDC(NDS)-0833, 2021). A site's number counts its element's sites in the structure's order.", "The remaining notes are on the crystal's structure and ground state.", "The gap in r²SCAN is typically 20 to 30% too narrow, by our tests."], "values": {"sites": {"Cr": {"Vzz_1e21_V_per_m2": 3.84, "asymmetry": 0.03, "isotope": "53Cr", "quadrupole_coupling_size_MHz": 13.9, "highest_NQR_line_MHz": 6.96}, "B": {"Vzz_1e21_V_per_m2": -1.42, "asymmetry": 0.5, "Vzz_axis": "at 35° to its shortest bond (to O)", "isotope": "11B", "quadrupole_coupling_size_MHz": 1.39, "highest_NQR_line_MHz": 0.724}, "O1": {"Vzz_1e21_V_per_m2": 10.5, "asymmetry": 0.16, "isotope": "17O", "quadrupole_coupling_size_MHz": 6.53, "highest_NQR_line_MHz": 1.95}, "O2": {"Vzz_1e21_V_per_m2": 6.12, "asymmetry": 0.36, "isotope": "17O", "quadrupole_coupling_size_MHz": 3.79, "highest_NQR_line_MHz": 1.11}}}, "structure": {"cell": {"a": 4.385, "b": 10.052, "c": 8.653}, "sites": [["Cr", "4a", 0, 0, 0.25], ["B", "8j", 0.1337, 0.1857, 0], ["O", "8j", 0.1833, 0.7979, 0], ["O", "16k", 0.2172, 0.0936, 0.139]], "relaxed_in": "r²SCAN", "starting_structure": "a calculated one from the Alexandria database"}, "ground_state": {"method": "r²SCAN", "program": "dft", "energy_above_hull_meV_per_atom": 86, "magnetic_order": "none"}, "notes_on_the_results": {"notes": ["By Löwdin's projections, B's p orbital along the axis of Vzz holds 0.61 electrons, and the two across it 0.56 each on average. These counts move charge from anions to cations, so they compare only between sites with like neighbours, and to about 0.03 electron. In our tests an imbalance of under 0.2 electron followed the gradient poorly."]}, "run_times": {"this_property": ["r²SCAN single point with electric field gradients (18 atoms, 288 k-points): 12 s on 4 vCPUs (AMD EPYC).", "r²SCAN single point (18 atoms, 288 k-points): 26 s on 4 vCPUs (AMD EPYC).", "Together these used 2.5 vCPU-minutes."]}}